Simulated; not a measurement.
{"series": "Ions by the loss of Cl from TaCl3(OiPr)ₙ, in the gas", "what_changes": "the number of OiPr ligands, n", "about": "These values are gathered from the members' own records, and the series may have further members that aren't given here. A pair of members is compared in the methods that have both. The methods disagree on it if two put it in opposite orders, each by more than any stated margin, and it's otherwise too close to tell if one is within that margin. Signs are counted likewise. A percentage is null where the mean size is within the margin. Agreement between methods doesn't show that they're right.", "quantities": [{"quantity": "the threshold at 0 K of dissociative attachment, with the electron on what is lost, in eV", "methods_and_checks": ["A threshold is the least energy that an electron has to bring for the parts at rest, with no barrier or resonance calculated, and a negative one means that the step gives out energy. Single points in PySCF, in a triple-zeta basis with diffuse functions (quadruple zeta for CCSD(T)), on ωB97X-D3(BJ) structures, with a shared spin–orbit shift and, unless the value is vertical, zero-point energy. A member may never have been made. Each ion has the lowest form that any start reached. Other isomers weren't searched for, and may lie lower. Thresholds of attachment aren't checked against measurements."], "members": [{"member": "e⁻ + TaCl3 → TaCl2 + Cl⁻", "note": "The methods disagree on the spin of TaCl3: the triplet is lower in PBE0-D3(BJ), by up to 0.03 eV. The relaxed TaCl3 is taken as the singlet in every method. The methods disagree on the spin of TaCl2: the doublet is lower in ωB97M-V, by up to 0.03 eV. The relaxed TaCl2 is taken as the quartet in every method. Its own record has more doubts.", "ωB97M-V": 1.38, "PBE0-D3(BJ)": 1.23, "r²SCAN-D4": 1.34, "B2GP-PLYP-D3(BJ)": 1.36, "CCSD(T)": 1.27}, {"member": "e⁻ + TaCl3(OiPr) → TaCl2(OiPr) + Cl⁻", "note": "In ωB97M-V, TaCl2(OiPr) is a mixture of spins (⟨S²⟩ is 0.25, against 0.00 for a pure singlet), and no energy is corrected for that.", "ωB97M-V": 0.65, "PBE0-D3(BJ)": 0.85, "r²SCAN-D4": 0.86, "B2GP-PLYP-D3(BJ)": 0.83}, {"member": "e⁻ + TaCl3(OiPr)2 → TaCl2(OiPr)2 + Cl⁻", "ωB97M-V": 0.57, "PBE0-D3(BJ)": 0.68, "r²SCAN-D4": 0.75, "B2GP-PLYP-D3(BJ)": 0.82}], "agreement": {"margin": 0.05, "all methods": {"on_each_member's_sign": {"agree": 3, "disagree": 0}, "on_each_pair's_order": {"agree": 2, "disagree": 0, "too_close_to_tell": 1}}, "PBE0-D3(BJ) against ωB97M-V": {"on_each_member's_sign": {"agree": 3, "disagree": 0}, "on_each_pair's_order": {"agree": 3, "disagree": 0}, "mean_difference": 0.0533, "mean_absolute_difference_as_percent_of_the_mean_size": 17.7, "mean_absolute_difference_in_changes_between_members_as_percent_of_their_mean_size": 43.2}, "r²SCAN-D4 against ωB97M-V": {"on_each_member's_sign": {"agree": 3, "disagree": 0}, "on_each_pair's_order": {"agree": 3, "disagree": 0}, "mean_difference": 0.117, "mean_absolute_difference_as_percent_of_the_mean_size": 16.5, "mean_absolute_difference_in_changes_between_members_as_percent_of_their_mean_size": 30.9}, "B2GP-PLYP-D3(BJ) against ωB97M-V": {"on_each_member's_sign": {"agree": 3, "disagree": 0}, "on_each_pair's_order": {"agree": 2, "disagree": 0, "too_close_to_tell": 1}, "mean_difference": 0.137, "mean_absolute_difference_as_percent_of_the_mean_size": 17.3, "mean_absolute_difference_in_changes_between_members_as_percent_of_their_mean_size": 33.3}}}, {"quantity": "the threshold at 0 K of dissociative ionisation, in eV", "methods_and_checks": ["A threshold is the least energy that an electron has to bring for the parts at rest, with no barrier or resonance calculated, and a negative one means that the step gives out energy. Single points in PySCF, in a triple-zeta basis with diffuse functions (quadruple zeta for CCSD(T)), on ωB97X-D3(BJ) structures, with a shared spin–orbit shift and, unless the value is vertical, zero-point energy. A member may never have been made. Each ion has the lowest form that any start reached. Other isomers weren't searched for, and may lie lower. The check that follows covers only the members that are marked as within it. On 16 measured thresholds of dissociative ionisation (of halomethanes, three hydrides and three carbonyls), ωB97M-V is off by a mean of 0.25 eV (2.1%), which passes the limit of 3% that was set beforehand, as do its trends."], "members": [{"member": "e⁻ + TaCl3 → TaCl2⁺ + Cl + 2 e⁻", "note": "The methods disagree on the spin of TaCl3: the triplet is lower in PBE0-D3(BJ), by up to 0.03 eV. The relaxed TaCl3 is taken as the singlet in every method. In ωB97M-V, TaCl3 is a mixture of spins (⟨S²⟩ is 0.43, against 0.00 for a pure singlet), and no energy is corrected for that.", "ωB97M-V": 12.68, "PBE0-D3(BJ)": 12.51, "r²SCAN-D4": 12.61, "B2GP-PLYP-D3(BJ)": 12.58, "CCSD(T)": 12.61}, {"member": "e⁻ + TaCl3(OiPr) → TaCl2(OiPr)⁺ + Cl + 2 e⁻", "ωB97M-V": 11.05, "PBE0-D3(BJ)": 11.0, "r²SCAN-D4": 11.01, "B2GP-PLYP-D3(BJ)": 10.94}, {"member": "e⁻ + TaCl3(OiPr)2 → TaCl2(OiPr)2⁺ + Cl + 2 e⁻", "ωB97M-V": 9.71, "PBE0-D3(BJ)": 9.64, "r²SCAN-D4": 9.69, "B2GP-PLYP-D3(BJ)": 9.64}], "agreement": {"margin": 0.05, "all methods": {"on_each_member's_sign": {"agree": 3, "disagree": 0}, "on_each_pair's_order": {"agree": 3, "disagree": 0}}, "PBE0-D3(BJ) against ωB97M-V": {"on_each_member's_sign": {"agree": 3, "disagree": 0}, "on_each_pair's_order": {"agree": 3, "disagree": 0}, "mean_difference": -0.0967, "mean_absolute_difference_as_percent_of_the_mean_size": 0.9, "mean_absolute_difference_in_changes_between_members_as_percent_of_their_mean_size": 4.0}, "r²SCAN-D4 against ωB97M-V": {"on_each_member's_sign": {"agree": 3, "disagree": 0}, "on_each_pair's_order": {"agree": 3, "disagree": 0}, "mean_difference": -0.0433, "mean_absolute_difference_as_percent_of_the_mean_size": 0.4, "mean_absolute_difference_in_changes_between_members_as_percent_of_their_mean_size": 1.7}, "B2GP-PLYP-D3(BJ) against ωB97M-V": {"on_each_member's_sign": {"agree": 3, "disagree": 0}, "on_each_pair's_order": {"agree": 3, "disagree": 0}, "mean_difference": -0.0933, "mean_absolute_difference_as_percent_of_the_mean_size": 0.8, "mean_absolute_difference_in_changes_between_members_as_percent_of_their_mean_size": 1.3}}}, {"quantity": "the threshold at 0 K of dissociative attachment, with the electron on what remains, in eV", "methods_and_checks": ["A threshold is the least energy that an electron has to bring for the parts at rest, with no barrier or resonance calculated, and a negative one means that the step gives out energy. Single points in PySCF, in a triple-zeta basis with diffuse functions (quadruple zeta for CCSD(T)), on ωB97X-D3(BJ) structures, with a shared spin–orbit shift and, unless the value is vertical, zero-point energy. A member may never have been made. Each ion has the lowest form that any start reached. Other isomers weren't searched for, and may lie lower. Thresholds of attachment aren't checked against measurements."], "members": [{"member": "e⁻ + TaCl3 → TaCl2⁻ + Cl", "note": "The methods disagree on the spin of TaCl3: the triplet is lower in PBE0-D3(BJ), by up to 0.03 eV. The relaxed TaCl3 is taken as the singlet in every method. The methods disagree on the spin of TaCl2⁻: the singlet is lower in r²SCAN-D4, by up to 0.10 eV. The relaxed TaCl2⁻ is taken as the triplet in every method. Its own record has more doubts.", "ωB97M-V": 3.26, "PBE0-D3(BJ)": 3.41, "r²SCAN-D4": 3.71, "B2GP-PLYP-D3(BJ)": 3.31, "CCSD(T)": 3.17}, {"member": "e⁻ + TaCl3(OiPr) → TaCl2(OiPr)⁻ + Cl", "ωB97M-V": 3.51, "PBE0-D3(BJ)": 3.66, "r²SCAN-D4": 3.75, "B2GP-PLYP-D3(BJ)": 3.58}, {"member": "e⁻ + TaCl3(OiPr)2 → TaCl2(OiPr)2⁻ + Cl", "note": "In the reference determinant of B2GP-PLYP-D3(BJ), TaCl2(OiPr)2⁻ is a mixture of spins (⟨S²⟩ is 0.50, against 0.00 for a pure singlet), which makes B2GP-PLYP-D3(BJ) less sure.", "ωB97M-V": 2.84, "PBE0-D3(BJ)": 3.09, "r²SCAN-D4": 3.16, "B2GP-PLYP-D3(BJ)": 3.15}], "agreement": {"margin": 0.05, "all methods": {"on_each_member's_sign": {"agree": 3, "disagree": 0}, "on_each_pair's_order": {"agree": 2, "disagree": 0, "too_close_to_tell": 1}}, "PBE0-D3(BJ) against ωB97M-V": {"on_each_member's_sign": {"agree": 3, "disagree": 0}, "on_each_pair's_order": {"agree": 3, "disagree": 0}, "mean_difference": 0.183, "mean_absolute_difference_as_percent_of_the_mean_size": 5.7, "mean_absolute_difference_in_changes_between_members_as_percent_of_their_mean_size": 14.9}, "r²SCAN-D4 against ωB97M-V": {"on_each_member's_sign": {"agree": 3, "disagree": 0}, "on_each_pair's_order": {"agree": 2, "disagree": 0, "too_close_to_tell": 1}, "mean_difference": 0.337, "mean_absolute_difference_as_percent_of_the_mean_size": 10.5, "mean_absolute_difference_in_changes_between_members_as_percent_of_their_mean_size": 31.3}, "B2GP-PLYP-D3(BJ) against ωB97M-V": {"on_each_member's_sign": {"agree": 3, "disagree": 0}, "on_each_pair's_order": {"agree": 3, "disagree": 0}, "mean_difference": 0.143, "mean_absolute_difference_as_percent_of_the_mean_size": 4.5, "mean_absolute_difference_in_changes_between_members_as_percent_of_their_mean_size": 38.8}}}]}